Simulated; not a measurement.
{"material": "amorphous SiO₂/largely crystalline HfO₂ with an oxide layer of 50% Mo and 50% Pm", "family": "dipole layers between amorphous silica and largely crystalline hafnia", "design": {"dopant": "Mo", "codopant": "Pm", "share": 50}, "added_cations_1e14_per_cm2": {"Mo": 3.63, "Pm": 3.63}, "method": "Learned potentials made this structure. NEP89 quenched the two films, and PET-MAD relaxed them, and then, with every mass set to 25 u, melted the middle of the stack at 5000 K, held it at 3200 K for 4.5 ps, cooled it to 1400 K in 9 ps and then to 100 K, and relaxed it. r²SCAN in our DFT code at 500 eV (PAW, Γ point, dipole correction) then relaxed it for up to 12 steps, towards 0.12 eV/Å. Atoms tagged 0 stayed where the potentials put them, and those tagged 2 moved as one body. The undoped stacks' and crystalline oxides' values were calculated beforehand in our DFT code, with the same PAW files. A threshold shift is the vacuum step of a blank, which is the same stack with a layer of HfO₂, less this stack's. The learned potential is poor for open 4f shells, so it melted La in place of Pm, and only the DFT relaxation tells the two apart. There Pm is trivalent, with its 4f electrons held in the core, so their levels are left out of the gap.", "check_against_measurements": "This method missed its check: for six elements, differences between mean shifts were 0.32 V off, where 0.25 was allowed and predicting no change gives 0.44. That supports a large change's direction, and not its size. The other quantities are unchecked. No measured shift was compared for Mo. No measured shift was compared for Pm.", "limits": "There is no silicon channel, gate metal or fixed charge, and the layer was put at the interface by hand. The potentials have no explicit long-range electrostatics. PET-MAD's energies favour large dipoles more than r²SCAN's do, so it probably exaggerates differences between layers. The slab's free faces can set its gap. The melt's height is fixed by an assumed volume for each oxide, which the added thickness mostly repeats.", "note": "This is one small glass. Its step scatters from glass to glass by 0.6 to 1.2 V, depending on the layer, so only the mean of many is a prediction. A state's shares are as our DFT code divides it among the atoms, and another division would give other shares.", "caution": "Some of these results are doubtful; see the notes after them.", "zero_of_the_shifts": "The blank only adds HfO₂ to HfO₂, which should shift nothing, yet its vacuum step lies 0.26 ± 0.05 V from that of the stack with no layer, for an unknown cause. So the zero of these shifts is unsure by about that much, and those from the blank were mostly more negative than the measured ones.", "threshold_shift_of_all_cells_V": {"mean": -0.366, "standard_error": 0.074, "cells": 124, "mean_from_the_stack_with_no_layer": -0.095}, "r2SCAN": {"vacuum_step_hafnia_less_silica_eV": -0.151, "slab_gap_eV": 2.315, "highest_filled_state_shares": {"O": 0.96, "Si": 0.0, "Hf": 0.04, "Mo": 0.0, "Pm": 0.0}, "lowest_empty_state_shares": {"O": 0.37, "Si": 0.0, "Hf": 0.02, "Mo": 0.6, "Pm": 0.01}, "threshold_shift_V": -1.476, "largest_force_left_eV_per_angstrom": 0.058, "dopants": {"Mo": {"effective_coordination_number": 4.02, "oxygen_bond_angstrom": 1.791, "share_of_its_oxygens_on_Si": 0.06, "share_of_its_oxygens_on_Hf": 0.47}, "Pm": {"effective_coordination_number": 5.51, "oxygen_bond_angstrom": 2.353, "share_of_its_oxygens_on_Si": 0.36, "share_of_its_oxygens_on_Hf": 0.41}}, "Si_O_Si_bridges": 43, "oxygens_on_one_Si": 10, "O_O_bonds": 0}, "structure_from_the_learned_potentials": {"cell_angstrom": [10.5, 10.5, 30.0], "elements": "O O O Si O Si Si Si O O O O O O Si O Si Si O O O O O O Si O Si O O Si Si Si O Si O O O Si Si O O O O O O O O Si O O O Si O Si O O O O O O Si O Si O Si O Si O Si O Si O O O O O O O Hf O O O O O O Hf Hf Hf O Hf O Hf O O Hf O O O O O O O O O O Hf O O Hf O O O O Hf O Hf Hf O O O O Hf O Hf O O Hf O O O Hf Hf O O Hf Hf Hf Hf O Hf Hf O O Hf O O Mo O O Pm O Pm O O Mo O Mo O O O Mo O O O O O O O Pm Pm", "tags": "10100011111111100111100011000101010111110011101110101110000000100111000011211211212212221111122212121121122211221111222221211221111121222221222111111111111111111111111111", "positions_angstrom": [[5.888, 7.591, 11.343], [4.009, 0.845, 5.694], [0.27, 10.391, 11.396], [4.506, 9.771, 5.809], [3.148, 3.468, 6.162], [2.521, 4.906, 6.758], [3.355, 4.963, 9.692], [9.166, 2.946, 9.174], [4.882, 9.84, 12.382], [3.418, 8.209, 10.92], [9.231, 5.067, 11.908], [9.68, 4.112, 17.401], [2.261, 5.758, 10.579], [8.716, 8.935, 12.69], [5.348, 3.318, 11.974], [4.399, 2.02, 8.054], [7.486, 9.611, 6.001], [4.126, 2.228, 9.701], [3.922, 3.84, 12.434], [3.662, 1.137, 10.888], [7.158, 4.248, 17.028], [7.993, 0.663, 5.859], [10.472, 0.589, 6.244], [8.596, 8.468, 5.586], [4.891, 8.852, 11.107], [7.347, 5.769, 10.197], [9.773, 7.464, 6.142], [3.448, 8.718, 5.098], [9.188, 4.302, 8.272], [4.258, 0.83, 12.42], [3.411, 1.947, 6.757], [2.437, 1.427, 15.003], [0.634, 7.739, 5.253], [10.066, 1.372, 11.294], [2.069, 1.305, 7.415], [5.55, 1.826, 12.755], [3.168, 0.936, 13.614], [9.265, 9.622, 11.395], [2.004, 7.388, 10.94], [8.085, 3.248, 10.308], [2.666, 6.396, 6.05], [0.243, 10.16, 8.639], [9.224, 8.653, 10.086], [2.958, 3.385, 9.864], [10.106, 2.2, 12.66], [9.349, 5.873, 6.069], [5.524, 9.685, 9.819], [3.272, 2.971, 17.344], [1.265, 7.926, 9.62], [8.902, 1.745, 8.138], [5.443, 2.866, 10.378], [9.834, 4.478, 6.783], [4.794, 5.44, 10.206], [7.9, 4.603, 11.197], [10.461, 2.39, 10.062], [1.863, 9.152, 6.938], [10.144, 7.732, 7.719], [6.03, 9.548, 5.228], [9.42, 3.087, 5.978], [0.948, 4.583, 6.932], [9.185, 1.55, 6.537], [3.348, 5.159, 8.115], [5.957, 6.548, 10.093], [7.209, 9.273, 7.563], [2.166, 7.961, 5.824], [6.73, 4.138, 12.291], [10.456, 8.608, 9.027], [7.184, 1.68, 16.218], [1.078, 0.036, 7.3], [4.611, 9.432, 7.407], [5.838, 8.989, 8.361], [5.655, 7.423, 8.75], [8.536, 0.65, 11.24], [8.614, 6.175, 15.578], [1.744, 4.418, 24.85], [9.24, 2.892, 15.314], [8.464, 7.798, 20.843], [4.183, 0.909, 24.9], [9.915, 8.052, 19.432], [0.641, 4.426, 21.216], [1.779, 2.671, 22.893], [0.65, 9.734, 19.348], [1.743, 0.918, 24.846], [6.996, 7.912, 24.85], [8.65, 9.691, 19.262], [5.621, 4.412, 23.376], [0.373, 4.414, 23.374], [8.289, 6.161, 24.474], [0.628, 7.922, 21.186], [7.208, 2.684, 20.795], [5.903, 0.894, 21.306], [2.006, 6.164, 20.728], [8.403, 0.994, 21.006], [4.186, 4.411, 24.9], [5.62, 0.91, 23.377], [9.434, 0.914, 24.902], [3.171, 0.996, 21.138], [1.781, 9.662, 22.892], [10.074, 8.643, 17.266], [9.437, 4.413, 24.9], [6.344, 7.053, 16.887], [0.632, 0.924, 21.242], [9.752, 2.666, 23.084], [8.372, 2.54, 18.964], [2.695, 7.959, 17.218], [8.287, 9.661, 24.476], [9.757, 9.666, 23.086], [4.504, 2.661, 23.087], [7.249, 9.646, 20.755], [3.12, 7.83, 20.715], [7.031, 6.163, 22.891], [9.755, 6.163, 23.081], [3.352, 9.925, 19.163], [4.69, 4.401, 19.433], [5.972, 9.938, 19.22], [9.844, 0.86, 19.582], [8.286, 2.663, 24.477], [4.506, 9.66, 23.084], [7.032, 9.657, 22.893], [6.996, 4.415, 24.847], [1.745, 7.912, 24.844], [4.601, 0.895, 19.706], [1.782, 6.16, 22.888], [9.941, 4.452, 19.43], [5.963, 7.935, 21.19], [4.506, 6.16, 23.084], [0.37, 0.916, 23.377], [3.161, 4.351, 20.811], [9.066, 10.316, 15.089], [5.915, 4.4, 21.277], [2.089, 9.638, 20.753], [1.944, 2.643, 20.781], [9.437, 7.911, 24.896], [8.395, 4.476, 20.703], [0.373, 7.912, 23.372], [5.624, 7.91, 23.377], [3.037, 6.16, 24.472], [3.036, 2.662, 24.475], [4.186, 7.91, 24.9], [7.171, 6.217, 20.795], [3.037, 9.659, 24.474], [7.029, 2.661, 22.894], [6.993, 0.911, 24.847], [0.43, 4.118, 15.712], [1.113, 7.359, 12.226], [3.165, 2.343, 18.892], [8.502, 2.457, 17.043], [1.456, 0.3, 15.664], [8.559, 6.348, 18.659], [1.534, 3.894, 12.406], [1.948, 3.865, 17.057], [4.641, 8.027, 18.806], [3.452, 5.857, 15.712], [5.91, 5.968, 19.26], [2.44, 6.24, 17.008], [1.586, 2.735, 14.606], [7.661, 5.945, 17.036], [0.758, 6.064, 16.416], [9.681, 1.117, 17.363], [0.457, 2.673, 19.388], [10.496, 9.629, 15.867], [0.479, 8.422, 14.763], [5.745, 2.616, 19.423], [0.576, 5.048, 13.985], [4.517, 3.947, 17.474], [3.461, 1.805, 16.211], [0.543, 6.187, 19.28], [3.174, 5.869, 18.802], [8.082, 1.477, 13.783], [9.665, 6.867, 13.382]]}, "structure_after_r2SCAN": {"cell_angstrom": [10.5, 10.5, 30.0], "elements": "O O O Si O Si Si Si O O O O O O Si O Si Si O O O O O O Si O Si O O Si Si Si O Si O O O Si Si O O O O O O O O Si O O O Si O Si O O O O O O Si O Si O Si O Si O Si O Si O O O O O O O Hf O O O O O O Hf Hf Hf O Hf O Hf O O Hf O O O O O O O O O O Hf O O Hf O O O O Hf O Hf Hf O O O O Hf O Hf O O Hf O O O Hf Hf O O Hf Hf Hf Hf O Hf Hf O O Hf O O Mo O O Pm O Pm O O Mo O Mo O O O Mo O O O O O O O Pm Pm", "tags": "10100011111111100111100011000101010111110011101110101110000000100111000011211211212212221111122212121121122211221111222221211221111121222221222111111111111111111111111111", "positions_angstrom": [[5.971, 7.587, 11.328], [4.009, 0.845, 5.694], [0.471, 10.42, 11.368], [4.506, 9.771, 5.809], [3.148, 3.468, 6.162], [2.521, 4.906, 6.758], [3.406, 4.994, 9.698], [9.237, 2.938, 9.172], [4.955, 9.82, 12.37], [3.529, 8.226, 10.79], [9.285, 5.239, 11.982], [10.296, 4.517, 17.291], [2.335, 5.785, 10.626], [8.94, 8.885, 12.732], [5.54, 3.306, 11.933], [4.399, 2.02, 8.054], [7.486, 9.611, 6.001], [4.232, 2.266, 9.696], [4.132, 3.823, 12.429], [3.829, 1.158, 10.864], [7.731, 4.687, 16.978], [7.993, 0.663, 5.859], [10.472, 0.589, 6.244], [8.596, 8.468, 5.586], [4.985, 8.852, 11.088], [7.406, 5.761, 10.145], [9.773, 7.464, 6.142], [3.448, 8.718, 5.098], [9.188, 4.302, 8.272], [4.474, 0.853, 12.376], [3.411, 1.947, 6.757], [2.828, 1.666, 14.973], [0.634, 7.739, 5.253], [10.295, 1.406, 11.266], [2.069, 1.305, 7.415], [5.796, 1.809, 12.649], [3.407, 1.091, 13.558], [9.458, 9.656, 11.481], [2.101, 7.454, 10.852], [8.278, 3.296, 10.398], [2.666, 6.396, 6.05], [0.243, 10.16, 8.639], [9.334, 8.702, 10.146], [3.047, 3.41, 9.918], [10.505, 2.34, 12.551], [9.349, 5.873, 6.069], [5.612, 9.703, 9.811], [3.856, 3.305, 17.181], [1.354, 7.887, 9.492], [8.902, 1.745, 8.138], [5.578, 2.917, 10.311], [9.834, 4.478, 6.783], [4.855, 5.447, 10.185], [8.029, 4.695, 11.212], [10.577, 2.353, 9.948], [1.863, 9.152, 6.938], [10.144, 7.732, 7.719], [6.03, 9.548, 5.228], [9.42, 3.087, 5.978], [0.948, 4.583, 6.932], [9.185, 1.55, 6.537], [3.348, 5.159, 8.115], [6.017, 6.55, 10.079], [7.209, 9.273, 7.563], [2.166, 7.961, 5.824], [6.886, 4.154, 12.296], [10.501, 8.601, 9.029], [7.725, 2.122, 16.075], [1.078, 0.036, 7.3], [4.611, 9.432, 7.407], [5.838, 8.989, 8.361], [5.655, 7.423, 8.75], [8.759, 0.724, 11.424], [9.269, 6.515, 15.561], [2.426, 4.833, 24.67], [9.717, 3.405, 15.174], [9.131, 8.221, 20.709], [4.865, 1.324, 24.72], [10.553, 8.464, 19.281], [1.317, 4.837, 21.043], [2.462, 3.087, 22.714], [1.291, 10.134, 19.14], [2.425, 1.333, 24.667], [7.678, 8.328, 24.671], [9.295, 10.11, 19.114], [6.303, 4.828, 23.197], [1.055, 4.83, 23.195], [8.971, 6.576, 24.295], [1.306, 8.346, 21.008], [7.838, 3.094, 20.626], [6.569, 1.295, 21.116], [2.669, 6.568, 20.545], [9.069, 1.428, 20.832], [4.868, 4.826, 24.721], [6.303, 1.326, 23.198], [10.116, 1.329, 24.723], [3.842, 1.392, 20.97], [2.464, 10.078, 22.713], [10.492, 9.011, 17.085], [10.119, 4.828, 24.72], [6.962, 7.521, 16.746], [1.305, 1.314, 21.044], [10.434, 3.081, 22.905], [8.974, 2.974, 18.81], [3.714, 8.284, 16.85], [8.969, 10.076, 24.296], [10.439, 10.081, 22.907], [5.186, 3.076, 22.907], [7.893, 10.06, 20.58], [3.787, 8.215, 20.51], [7.713, 6.579, 22.711], [10.437, 6.579, 22.901], [3.99, 10.3, 18.989], [5.362, 4.826, 19.219], [6.605, 10.305, 19.045], [10.491, 1.272, 19.404], [8.968, 3.078, 24.298], [5.188, 10.075, 22.905], [7.714, 10.073, 22.714], [7.678, 4.83, 24.667], [2.427, 8.327, 24.664], [5.244, 1.273, 19.525], [2.464, 6.575, 22.708], [10.594, 4.872, 19.306], [6.615, 8.339, 20.996], [5.188, 6.576, 22.904], [1.052, 1.332, 23.197], [3.816, 4.753, 20.57], [9.509, 10.785, 14.857], [6.561, 4.83, 21.078], [2.731, 10.043, 20.562], [2.606, 3.035, 20.599], [10.119, 8.326, 24.717], [9.05, 4.888, 20.563], [1.055, 8.327, 23.192], [6.306, 8.326, 23.198], [3.719, 6.575, 24.293], [3.718, 3.078, 24.296], [4.868, 8.325, 24.721], [7.835, 6.64, 20.621], [3.719, 10.075, 24.295], [7.711, 3.077, 22.714], [7.675, 1.327, 24.667], [1.009, 4.558, 15.63], [1.213, 7.636, 12.11], [3.75, 2.669, 18.709], [9.058, 2.896, 16.911], [1.915, 0.506, 15.663], [9.182, 6.761, 18.571], [1.854, 3.872, 12.408], [2.579, 4.257, 16.888], [5.274, 8.428, 18.694], [4.176, 6.057, 15.379], [6.59, 6.393, 19.048], [3.279, 6.592, 16.704], [1.935, 2.955, 14.593], [8.236, 6.38, 16.984], [1.553, 6.5, 16.215], [10.228, 1.553, 17.177], [1.088, 3.084, 19.23], [10.874, 9.957, 15.655], [0.75, 8.734, 14.538], [6.357, 3.016, 19.257], [1.06, 5.301, 13.806], [5.126, 4.252, 17.284], [3.949, 2.109, 16.059], [1.193, 6.602, 19.12], [3.885, 6.294, 18.557], [8.501, 1.988, 13.79], [9.997, 6.971, 13.336]]}, "notes_on_the_results": {"known_limit": "Where our DFT code holds a lanthanide's 4f shell in the core, it uses pslibrary's PAW files with an added f projector. That projector was set by agreement with VASP, so a repeat in VASP isn't wholly independent. "}, "run_times": ["melt and quench of 2 cells with the learned potential PET-MAD, 64 runs (170 atoms): 2,472 to 7,018 s each on 4 vCPUs (AMD EPYC, Intel Xeon).", "r²SCAN relaxation in our DFT code, 126 runs (170 atoms): 130 to 1,284 s each on 16 vCPUs (AMD EPYC, Intel Xeon).", "HSE06 single point in our DFT code, 4 runs (170 atoms): 498 to 1,972 s each on 16 vCPUs (AMD EPYC, Intel Xeon)."]}